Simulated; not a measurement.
{"formula": "YAu8Al2", "space_group": "C2/m", "property": "Mössbauer parameters", "of": {"nucleus": "197Au"}, "method": {"name": "r²SCAN", "program": "dft", "known_error": "Those of linear gold(I) were 11 to 38% too small, and those of square-planar gold(III) up to 1.9 mm/s off, most of all where the measured one is near zero."}, "notes": ["Spin–orbit coupling is left out, which can move the gradients at and beside Au. In our tests it moved some heavy elements' by next to nothing, and Bi's in Bi₂Se₃ by over half.", "The line was fitted to shifts from −1.47 to +2.45 mm/s, so one outside that range may be further off."], "caution": "Some of these results are doubtful; see the notes after them.", "structure": {"cell": {"a": 14.01, "b": 4.244, "c": 7.574, "beta": 117.19}, "sites": [["Y", "2a", 0, 0, 0], ["Au", "4i", 0.1012, 0, 0.4707], ["Au", "4i", 0.1853, 0, 0.8961], ["Au", "4i", 0.3344, 0, 0.7071], ["Au", "4i", 0.4584, 0, 0.2643], ["Al", "4i", 0.2782, 0, 0.2965]], "relaxed_in": "r²SCAN", "starting_structure": "a calculated one from the Alexandria database"}, "values": {"sites": {"Au1": {"isomer_shift_mm_per_s": null, "quadrupole_splitting_mm_per_s": 0.42, "Vzz_1e21_V_per_m2": 3.77, "asymmetry": 0.49, "Vzz_axis": "at 89° to its shortest bond (to Al)"}, "Au2": {"isomer_shift_mm_per_s": null, "quadrupole_splitting_mm_per_s": 1.34, "Vzz_1e21_V_per_m2": 12.5, "asymmetry": 0.21, "Vzz_axis": "at 67° to its shortest bond (to Al)"}, "Au3": {"isomer_shift_mm_per_s": null, "quadrupole_splitting_mm_per_s": 2.03, "Vzz_1e21_V_per_m2": 17.6, "asymmetry": 0.74, "Vzz_axis": "towards a neighbouring Al"}, "Au4": {"isomer_shift_mm_per_s": null, "quadrupole_splitting_mm_per_s": 2.29, "Vzz_1e21_V_per_m2": 21.4, "asymmetry": 0.2, "Vzz_axis": "at 66° to its shortest bond (to Al)"}}}, "ground_state": {"method": "r²SCAN", "program": "dft", "energy_above_hull_meV_per_atom": 40, "magnetic_order": "none"}, "notes_on_the_results": {"notes": ["The parameters are for atoms at rest. Velocities are for the γ ray of 77.3 keV. The splitting has the sign of eQVzz, for the ground level's tabulated quadrupole moment Q of +547 mb (Stone, IAEA, INDC(NDS)-0833, 2021). A site's number counts its element's sites in the structure's order.", "At Au1 the isomer shift comes out as +0.76 mm/s.", "At Au1, a coarser mesh of k-points changes the quadrupole splitting by 0.04 mm/s.", "At Au2 the isomer shift comes out as +2.28 mm/s.", "At Au3 the isomer shift comes out as +3.52 mm/s.", "At Au4 the isomer shift comes out as +2.04 mm/s.", "By Löwdin's projections in the DFT code, Au2's d orbitals hold 9.65 electrons, and dxy + dx²−y² − (dxz + dyz)/2 − dz² is −0.01, with z along the axis of Vzz; Au3's d orbitals hold 9.64 electrons, and dxy + dx²−y² − (dxz + dyz)/2 − dz² is −0.04, with z along the axis of Vzz; Au4's d orbitals hold 9.68 electrons, and dxy + dx²−y² − (dxz + dyz)/2 − dz² is −0.04, with z along the axis of Vzz. These counts move charge from anions to cations, so they compare only between sites with like neighbours, and to about 0.03 electron. A positive imbalance makes Vzz more positive, but uneven p orbitals, which aren't counted, often outweigh it.", "The isomer shift is against a source in Pt, from the density at the nucleus by a straight line that is fitted to the measured shifts of 12 sites. It misses those by nearly a fifth of their range, so the shift isn't given as a value."]}, "run_times": {"this_property": ["r²SCAN single point with electric field gradients (11 atoms, 960 k-points): 27 s on 16 vCPUs (Intel Xeon).", "r²SCAN single point with electric field gradients on a coarser k-mesh as a check (11 atoms, 480 k-points): 1.9 min on 4 vCPUs (Intel Xeon).", "r²SCAN single point (11 atoms, 480 k-points): 33 s on 16 vCPUs (Intel Xeon).", "Together these used 24 vCPU-minutes."]}}